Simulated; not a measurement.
{"series": "Ions by the loss of Me from MMe2(OtBu), in the gas", "what_changes": "the central atom, M", "about": "These values are gathered from the members' own records, and the series may have further members that aren't given here. A pair of members is compared in the methods that have both. The methods disagree on it if two put it in opposite orders, each by more than any stated margin, and it's otherwise too close to tell if one is within that margin. Signs are counted likewise. A percentage is null where the mean size is within the margin. Agreement between methods doesn't show that they're right.", "quantities": [{"quantity": "the threshold at 0 K of dissociative attachment, with the electron on what is lost, in eV", "methods_and_checks": ["A threshold is the least energy that an electron has to bring for the parts at rest, with no barrier or resonance calculated, and a negative one means that the step gives out energy. Single points in PySCF, in a triple-zeta basis with diffuse functions (quadruple zeta for CCSD(T)), on ωB97X-D3(BJ) structures, with a shared spin–orbit shift and, unless the value is vertical, zero-point energy. A member may never have been made. Each ion has the lowest form that any start reached. Other isomers weren't searched for, and may lie lower. Thresholds of attachment aren't checked against measurements."], "members": [{"member": "e⁻ + BMe2(OtBu) → BMe(OtBu) + CH3⁻", "ωB97M-V": 4.27, "PBE0-D3(BJ)": 4.17, "r²SCAN-D4": 4.01, "B2GP-PLYP-D3(BJ)": 4.19, "CCSD(T)": 4.17}, {"member": "e⁻ + AlMe2(OtBu) → AlMe(OtBu) + CH3⁻", "ωB97M-V": 3.58, "PBE0-D3(BJ)": 3.44, "r²SCAN-D4": 3.36, "B2GP-PLYP-D3(BJ)": 3.49, "CCSD(T)": 3.48}, {"member": "e⁻ + GaMe2(OtBu) → GaMe(OtBu) + CH3⁻", "ωB97M-V": 3.11, "PBE0-D3(BJ)": 3.11, "r²SCAN-D4": 3.0, "B2GP-PLYP-D3(BJ)": 3.14}, {"member": "e⁻ + InMe2(OtBu) → InMe(OtBu) + CH3⁻", "ωB97M-V": 2.62, "PBE0-D3(BJ)": 2.58, "r²SCAN-D4": 2.43, "B2GP-PLYP-D3(BJ)": 2.59}, {"member": "e⁻ + SiMe2(OtBu) → SiMe(OtBu) + CH3⁻", "ωB97M-V": 2.04, "PBE0-D3(BJ)": 2.43, "r²SCAN-D4": 2.45, "B2GP-PLYP-D3(BJ)": 2.25, "CCSD(T)": 2.12}, {"member": "e⁻ + PMe2(OtBu) → PMe(OtBu) + CH3⁻", "ωB97M-V": 3.02, "PBE0-D3(BJ)": 3.02, "r²SCAN-D4": 2.88, "B2GP-PLYP-D3(BJ)": 2.98, "CCSD(T)": 2.98}, {"member": "e⁻ + AsMe2(OtBu) → AsMe(OtBu) + CH3⁻", "ωB97M-V": 2.64, "PBE0-D3(BJ)": 2.7, "r²SCAN-D4": 2.58, "B2GP-PLYP-D3(BJ)": 2.66, "CCSD(T)": 2.64}], "agreement": {"margin": 0.05, "all methods": {"on_each_member's_sign": {"agree": 7, "disagree": 0}, "on_each_pair's_order": {"agree": 19, "disagree": 0, "too_close_to_tell": 2}}, "PBE0-D3(BJ) against ωB97M-V": {"on_each_member's_sign": {"agree": 7, "disagree": 0}, "on_each_pair's_order": {"agree": 20, "disagree": 0, "too_close_to_tell": 1}, "mean_difference": 0.0243, "mean_absolute_difference_as_percent_of_the_mean_size": 3.4, "mean_absolute_difference_in_changes_between_members_as_percent_of_their_mean_size": 21.5}, "r²SCAN-D4 against ωB97M-V": {"on_each_member's_sign": {"agree": 7, "disagree": 0}, "on_each_pair's_order": {"agree": 19, "disagree": 0, "too_close_to_tell": 2}, "mean_difference": -0.0814, "mean_absolute_difference_as_percent_of_the_mean_size": 6.5, "mean_absolute_difference_in_changes_between_members_as_percent_of_their_mean_size": 26.5}, "B2GP-PLYP-D3(BJ) against ωB97M-V": {"on_each_member's_sign": {"agree": 7, "disagree": 0}, "on_each_pair's_order": {"agree": 20, "disagree": 0, "too_close_to_tell": 1}, "mean_difference": 0.00286, "mean_absolute_difference_as_percent_of_the_mean_size": 2.3, "mean_absolute_difference_in_changes_between_members_as_percent_of_their_mean_size": 13.0}, "CCSD(T) against ωB97M-V": {"on_each_member's_sign": {"agree": 5, "disagree": 0}, "on_each_pair's_order": {"agree": 10, "disagree": 0}, "mean_difference": -0.032, "mean_absolute_difference_as_percent_of_the_mean_size": 2.1, "mean_absolute_difference_in_changes_between_members_as_percent_of_their_mean_size": 8.5}}}, {"quantity": "the threshold at 0 K of dissociative ionisation, in eV", "methods_and_checks": ["A threshold is the least energy that an electron has to bring for the parts at rest, with no barrier or resonance calculated, and a negative one means that the step gives out energy. Single points in PySCF, in a triple-zeta basis with diffuse functions (quadruple zeta for CCSD(T)), on ωB97X-D3(BJ) structures, with a shared spin–orbit shift and, unless the value is vertical, zero-point energy. A member may never have been made. Each ion has the lowest form that any start reached. Other isomers weren't searched for, and may lie lower. The check that follows covers only the members that are marked as within it. On 16 measured thresholds of dissociative ionisation (of halomethanes, three hydrides and three carbonyls), ωB97M-V is off by a mean of 0.25 eV (2.1%), which passes the limit of 3% that was set beforehand, as do its trends."], "members": [{"member": "e⁻ + BMe2(OtBu) → BMe(OtBu)⁺ + CH3 + 2 e⁻", "ωB97M-V": 9.43, "PBE0-D3(BJ)": 9.45, "r²SCAN-D4": 9.27, "B2GP-PLYP-D3(BJ)": 9.32, "CCSD(T)": 9.52}, {"member": "e⁻ + AlMe2(OtBu) → AlMe(OtBu)⁺ + CH3 + 2 e⁻", "ωB97M-V": 9.7, "PBE0-D3(BJ)": 9.64, "r²SCAN-D4": 9.55, "B2GP-PLYP-D3(BJ)": 9.57, "CCSD(T)": 9.73}, {"member": "e⁻ + GaMe2(OtBu) → GaMe(OtBu)⁺ + CH3 + 2 e⁻", "ωB97M-V": 9.42, "PBE0-D3(BJ)": 9.31, "r²SCAN-D4": 9.21, "B2GP-PLYP-D3(BJ)": 9.32}, {"member": "e⁻ + InMe2(OtBu) → InMe(OtBu)⁺ + CH3 + 2 e⁻", "ωB97M-V": 8.97, "PBE0-D3(BJ)": 8.8, "r²SCAN-D4": 8.67, "B2GP-PLYP-D3(BJ)": 8.81}, {"member": "e⁻ + SiMe2(OtBu) → SiMe(OtBu)⁺ + CH3 + 2 e⁻", "ωB97M-V": 9.69, "PBE0-D3(BJ)": 9.76, "r²SCAN-D4": 9.61, "B2GP-PLYP-D3(BJ)": 9.66, "CCSD(T)": 9.83}, {"member": "e⁻ + PMe2(OtBu) → PMe(OtBu)⁺ + CH3 + 2 e⁻", "ωB97M-V": 9.74, "PBE0-D3(BJ)": 9.79, "r²SCAN-D4": 9.59, "B2GP-PLYP-D3(BJ)": 9.67, "CCSD(T)": 9.81}, {"member": "e⁻ + AsMe2(OtBu) → AsMe(OtBu)⁺ + CH3 + 2 e⁻", "ωB97M-V": 9.67, "PBE0-D3(BJ)": 9.65, "r²SCAN-D4": 9.47, "B2GP-PLYP-D3(BJ)": 9.56, "CCSD(T)": 9.7}], "agreement": {"margin": 0.05, "all methods": {"on_each_member's_sign": {"agree": 7, "disagree": 0}, "on_each_pair's_order": {"agree": 15, "disagree": 0, "too_close_to_tell": 6}}, "PBE0-D3(BJ) against ωB97M-V": {"on_each_member's_sign": {"agree": 7, "disagree": 0}, "on_each_pair's_order": {"agree": 15, "disagree": 0, "too_close_to_tell": 6}, "mean_difference": -0.0314, "mean_absolute_difference_as_percent_of_the_mean_size": 0.8, "mean_absolute_difference_in_changes_between_members_as_percent_of_their_mean_size": 35.8}, "r²SCAN-D4 against ωB97M-V": {"on_each_member's_sign": {"agree": 7, "disagree": 0}, "on_each_pair's_order": {"agree": 15, "disagree": 0, "too_close_to_tell": 6}, "mean_difference": -0.179, "mean_absolute_difference_as_percent_of_the_mean_size": 1.9, "mean_absolute_difference_in_changes_between_members_as_percent_of_their_mean_size": 26.5}, "B2GP-PLYP-D3(BJ) against ωB97M-V": {"on_each_member's_sign": {"agree": 7, "disagree": 0}, "on_each_pair's_order": {"agree": 15, "disagree": 0, "too_close_to_tell": 6}, "mean_difference": -0.101, "mean_absolute_difference_as_percent_of_the_mean_size": 1.1, "mean_absolute_difference_in_changes_between_members_as_percent_of_their_mean_size": 16.6}, "CCSD(T) against ωB97M-V": {"on_each_member's_sign": {"agree": 5, "disagree": 0}, "on_each_pair's_order": {"agree": 5, "disagree": 0, "too_close_to_tell": 5}, "mean_difference": 0.072, "mean_absolute_difference_as_percent_of_the_mean_size": 0.7, "mean_absolute_difference_in_changes_between_members_as_percent_of_their_mean_size": 43.1}}}, {"quantity": "the threshold at 0 K of dissociative attachment, with the electron on what remains, in eV", "methods_and_checks": ["A threshold is the least energy that an electron has to bring for the parts at rest, with no barrier or resonance calculated, and a negative one means that the step gives out energy. Single points in PySCF, in a triple-zeta basis with diffuse functions (quadruple zeta for CCSD(T)), on ωB97X-D3(BJ) structures, with a shared spin–orbit shift and, unless the value is vertical, zero-point energy. A member may never have been made. Each ion has the lowest form that any start reached. Other isomers weren't searched for, and may lie lower. Thresholds of attachment aren't checked against measurements."], "members": [{"member": "e⁻ + BMe2(OtBu) → BMe(OtBu)⁻ + CH3", "ωB97M-V": 4.17, "PBE0-D3(BJ)": 4.15}, {"member": "e⁻ + AlMe2(OtBu) → AlMe(OtBu)⁻ + CH3", "ωB97M-V": 2.51, "PBE0-D3(BJ)": 2.41, "r²SCAN-D4": 2.33, "B2GP-PLYP-D3(BJ)": 2.48, "CCSD(T)": 2.39}, {"member": "e⁻ + GaMe2(OtBu) → GaMe(OtBu)⁻ + CH3", "ωB97M-V": 1.71, "PBE0-D3(BJ)": 1.71, "r²SCAN-D4": 1.54, "B2GP-PLYP-D3(BJ)": 1.73}, {"member": "e⁻ + InMe2(OtBu) → InMe(OtBu)⁻ + CH3", "ωB97M-V": 0.9, "PBE0-D3(BJ)": 0.85, "r²SCAN-D4": 0.65, "B2GP-PLYP-D3(BJ)": 0.8}, {"member": "e⁻ + SiMe2(OtBu) → SiMe(OtBu)⁻ + CH3", "ωB97M-V": 2.13, "PBE0-D3(BJ)": 2.16, "r²SCAN-D4": 2.04, "B2GP-PLYP-D3(BJ)": 2.17, "CCSD(T)": 2.09}, {"member": "e⁻ + PMe2(OtBu) → PMe(OtBu)⁻ + CH3", "ωB97M-V": 2.55, "PBE0-D3(BJ)": 2.54, "r²SCAN-D4": 2.36, "B2GP-PLYP-D3(BJ)": 2.52, "CCSD(T)": 2.48}, {"member": "e⁻ + AsMe2(OtBu) → AsMe(OtBu)⁻ + CH3", "ωB97M-V": 1.94, "PBE0-D3(BJ)": 1.95, "r²SCAN-D4": 1.79, "B2GP-PLYP-D3(BJ)": 1.93, "CCSD(T)": 1.89}]}]}